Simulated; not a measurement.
{"series": "on β-Si₃N₄(0001) with 6.0 NH₂ and 6.0 NH per nm²: first MCl₃ binds at N–H and loses Cl as HCl; then NH₃ replaces the grafted group's Cl with NH₂, releasing HCl; and in this step NH₃ replaces the grafted group's Cl with NH₂, releasing HCl", "what_changes": "the central atom M", "about": "These values are gathered from the members' own records, and the series may have further members that aren't given here. A pair of members is compared in the methods that have both. The methods disagree on it if two put it in opposite orders, each by more than any stated margin, and it's otherwise too close to tell if one is within that margin. Signs are counted likewise. A percentage is null where the mean size is within the margin. Agreement between methods doesn't show that they're right.", "quantities": [{"quantity": "the barrier from the lowest earlier minimum on the surface to the saddle, in eV", "methods_and_checks": ["Plane-wave PAW DFT on slabs in VASP 6.6.1, with no zero-point terms. A learned potential proposed the structures, r²SCAN+rVV10 converged them, and any other method is a single point on those. This sort of step missed our check against measurements. Against 4 measured apparent activation energies, of silanes with silica's OH and of water with Al–CH₃, with zero-point terms added, r²SCAN+rVV10 was off by 0.27 eV on average (31% of their mean size), and too low in 2. On the same structures the error was 0.26 eV (30%) in HSE06-D3(BJ), 0.28 eV (33%) in rev-vdW-DF2, 0.48 eV (56%) in RPBE. Of 5 differences over 0.3 eV between those cases, r²SCAN+rVV10 had the right sign in 3, and was off by 0.45 eV (55%) on average. One reference was measured in supercritical CO₂, and one is our slope through two measured rates. No barrier of a metal precursor, or on a nitride, was checked. As a rough test of energies, one molecule's ligand exchanges in r²SCAN+rVV10 released this share of a whole cycle's measured heat, which includes the film's condensation: 72% for Al₂O₃. These checks, and any counts of repeated searches, are from calculations in our DFT code, another code. On our DFT code's structures for 81 cases, VASP's barriers and energies differed from that code's by a mean 0.016 eV in r²SCAN+rVV10 (1.4% of their mean size), by 0.009 eV or less in HSE06-D3(BJ) and RPBE (under 1%), and by 0.031 eV in rev-vdW-DF2 (3%). In the 38 quickest of 64 cases that were repeated whole, r²SCAN+rVV10's values differed by a median 0.013 eV (1%). But three of those searches ended with another path or site, and had values up to fourfold, or 1.5 eV, apart. RPBE has no dispersion term, so can put a state that dispersion binds, as it does a large adsorbed molecule, far too high. The methods' agreement is therefore also counted without it."], "members": [{"member": "Al", "note": "Its own record lists a doubt.", "r²SCAN+rVV10": 0.81, "HSE06-D3(BJ)": 0.85, "rev-vdW-DF2": 0.84, "RPBE": 1.0}, {"member": "B", "note": "Its own record lists a doubt. Its saddle is very loose, or another motion's.", "r²SCAN+rVV10": 0.42, "HSE06-D3(BJ)": 0.43, "rev-vdW-DF2": 0.38, "RPBE": 0.37}], "agreement": {"margin": 0.03, "all methods but RPBE": {"on_each_member's_sign": {"agree": 2, "disagree": 0}, "on_each_pair's_order": {"agree": 1, "disagree": 0}}, "all methods": {"on_each_member's_sign": {"agree": 2, "disagree": 0}, "on_each_pair's_order": {"agree": 1, "disagree": 0}}, "HSE06-D3(BJ) against r²SCAN+rVV10": {"on_each_member's_sign": {"agree": 2, "disagree": 0}, "on_each_pair's_order": {"agree": 1, "disagree": 0}, "mean_difference": 0.025, "mean_absolute_difference_as_percent_of_the_mean_size": 4.1, "mean_absolute_difference_in_changes_between_members_as_percent_of_their_mean_size": 7.7}, "rev-vdW-DF2 against r²SCAN+rVV10": {"on_each_member's_sign": {"agree": 2, "disagree": 0}, "on_each_pair's_order": {"agree": 1, "disagree": 0}, "mean_difference": -0.005, "mean_absolute_difference_as_percent_of_the_mean_size": 5.7, "mean_absolute_difference_in_changes_between_members_as_percent_of_their_mean_size": 17.9}, "RPBE against r²SCAN+rVV10": {"on_each_member's_sign": {"agree": 2, "disagree": 0}, "on_each_pair's_order": {"agree": 1, "disagree": 0}, "mean_difference": 0.07, "mean_absolute_difference_as_percent_of_the_mean_size": 19.5, "mean_absolute_difference_in_changes_between_members_as_percent_of_their_mean_size": 61.5}}}, {"quantity": "the largest rise on the whole way from the reactants to the products, any desorption included, in eV", "methods_and_checks": ["Plane-wave PAW DFT on slabs in VASP 6.6.1, with no zero-point terms. A learned potential proposed the structures, r²SCAN+rVV10 converged them, and any other method is a single point on those. This sort of step missed our check against measurements. Against 4 measured apparent activation energies, of silanes with silica's OH and of water with Al–CH₃, with zero-point terms added, r²SCAN+rVV10 was off by 0.27 eV on average (31% of their mean size), and too low in 2. On the same structures the error was 0.26 eV (30%) in HSE06-D3(BJ), 0.28 eV (33%) in rev-vdW-DF2, 0.48 eV (56%) in RPBE. Of 5 differences over 0.3 eV between those cases, r²SCAN+rVV10 had the right sign in 3, and was off by 0.45 eV (55%) on average. One reference was measured in supercritical CO₂, and one is our slope through two measured rates. No barrier of a metal precursor, or on a nitride, was checked. As a rough test of energies, one molecule's ligand exchanges in r²SCAN+rVV10 released this share of a whole cycle's measured heat, which includes the film's condensation: 72% for Al₂O₃. These checks, and any counts of repeated searches, are from calculations in our DFT code, another code. On our DFT code's structures for 81 cases, VASP's barriers and energies differed from that code's by a mean 0.016 eV in r²SCAN+rVV10 (1.4% of their mean size), by 0.009 eV or less in HSE06-D3(BJ) and RPBE (under 1%), and by 0.031 eV in rev-vdW-DF2 (3%). In the 38 quickest of 64 cases that were repeated whole, r²SCAN+rVV10's values differed by a median 0.013 eV (1%). But three of those searches ended with another path or site, and had values up to fourfold, or 1.5 eV, apart. RPBE has no dispersion term, so can put a state that dispersion binds, as it does a large adsorbed molecule, far too high. The methods' agreement is therefore also counted without it."], "members": [{"member": "Al", "note": "Its own record lists a doubt.", "r²SCAN+rVV10": 1.76, "HSE06-D3(BJ)": 1.8, "rev-vdW-DF2": 1.68, "RPBE": 1.4}, {"member": "B", "note": "Its own record lists a doubt.", "r²SCAN+rVV10": 0.77, "HSE06-D3(BJ)": 0.76, "rev-vdW-DF2": 0.71, "RPBE": 0.37}], "agreement": {"margin": 0.03, "all methods but RPBE": {"on_each_member's_sign": {"agree": 2, "disagree": 0}, "on_each_pair's_order": {"agree": 1, "disagree": 0}}, "all methods": {"on_each_member's_sign": {"agree": 2, "disagree": 0}, "on_each_pair's_order": {"agree": 1, "disagree": 0}}, "HSE06-D3(BJ) against r²SCAN+rVV10": {"on_each_member's_sign": {"agree": 2, "disagree": 0}, "on_each_pair's_order": {"agree": 1, "disagree": 0}, "mean_difference": 0.015, "mean_absolute_difference_as_percent_of_the_mean_size": 2.0, "mean_absolute_difference_in_changes_between_members_as_percent_of_their_mean_size": 5.1}, "rev-vdW-DF2 against r²SCAN+rVV10": {"on_each_member's_sign": {"agree": 2, "disagree": 0}, "on_each_pair's_order": {"agree": 1, "disagree": 0}, "mean_difference": -0.07, "mean_absolute_difference_as_percent_of_the_mean_size": 5.5, "mean_absolute_difference_in_changes_between_members_as_percent_of_their_mean_size": 2.0}, "RPBE against r²SCAN+rVV10": {"on_each_member's_sign": {"agree": 2, "disagree": 0}, "on_each_pair's_order": {"agree": 1, "disagree": 0}, "mean_difference": -0.38, "mean_absolute_difference_as_percent_of_the_mean_size": 30.0, "mean_absolute_difference_in_changes_between_members_as_percent_of_their_mean_size": 4.0}}}, {"quantity": "the saddle's energy from the gas, in eV", "methods_and_checks": ["Plane-wave PAW DFT on slabs in VASP 6.6.1, with no zero-point terms. A learned potential proposed the structures, r²SCAN+rVV10 converged them, and any other method is a single point on those. This sort of step missed our check against measurements. Against 4 measured apparent activation energies, of silanes with silica's OH and of water with Al–CH₃, with zero-point terms added, r²SCAN+rVV10 was off by 0.27 eV on average (31% of their mean size), and too low in 2. On the same structures the error was 0.26 eV (30%) in HSE06-D3(BJ), 0.28 eV (33%) in rev-vdW-DF2, 0.48 eV (56%) in RPBE. Of 5 differences over 0.3 eV between those cases, r²SCAN+rVV10 had the right sign in 3, and was off by 0.45 eV (55%) on average. One reference was measured in supercritical CO₂, and one is our slope through two measured rates. No barrier of a metal precursor, or on a nitride, was checked. As a rough test of energies, one molecule's ligand exchanges in r²SCAN+rVV10 released this share of a whole cycle's measured heat, which includes the film's condensation: 72% for Al₂O₃. These checks, and any counts of repeated searches, are from calculations in our DFT code, another code. On our DFT code's structures for 81 cases, VASP's barriers and energies differed from that code's by a mean 0.016 eV in r²SCAN+rVV10 (1.4% of their mean size), by 0.009 eV or less in HSE06-D3(BJ) and RPBE (under 1%), and by 0.031 eV in rev-vdW-DF2 (3%). In the 38 quickest of 64 cases that were repeated whole, r²SCAN+rVV10's values differed by a median 0.013 eV (1%). But three of those searches ended with another path or site, and had values up to fourfold, or 1.5 eV, apart. RPBE has no dispersion term, so can put a state that dispersion binds, as it does a large adsorbed molecule, far too high. The methods' agreement is therefore also counted without it."], "members": [{"member": "Al", "note": "Its own record lists a doubt.", "r²SCAN+rVV10": 0.36, "HSE06-D3(BJ)": 0.41, "rev-vdW-DF2": 0.42, "RPBE": 0.86}, {"member": "B", "note": "Its own record lists a doubt. Its saddle is very loose, or another motion's.", "r²SCAN+rVV10": -0.04, "HSE06-D3(BJ)": -0.02, "rev-vdW-DF2": -0.02, "RPBE": 0.35}], "agreement": {"margin": 0.03, "all methods but RPBE": {"on_each_member's_sign": {"agree": 1, "disagree": 0, "too_close_to_tell": 1}, "on_each_pair's_order": {"agree": 1, "disagree": 0}}, "all methods": {"on_each_member's_sign": {"agree": 1, "disagree": 1}, "on_each_pair's_order": {"agree": 1, "disagree": 0}}, "HSE06-D3(BJ) against r²SCAN+rVV10": {"on_each_member's_sign": {"agree": 1, "disagree": 0, "too_close_to_tell": 1}, "on_each_pair's_order": {"agree": 1, "disagree": 0}, "mean_difference": 0.035, "mean_absolute_difference_as_percent_of_the_mean_size": 17.5, "mean_absolute_difference_in_changes_between_members_as_percent_of_their_mean_size": 7.5}, "rev-vdW-DF2 against r²SCAN+rVV10": {"on_each_member's_sign": {"agree": 1, "disagree": 0, "too_close_to_tell": 1}, "on_each_pair's_order": {"agree": 1, "disagree": 0}, "mean_difference": 0.04, "mean_absolute_difference_as_percent_of_the_mean_size": 20.0, "mean_absolute_difference_in_changes_between_members_as_percent_of_their_mean_size": 10.0}, "RPBE against r²SCAN+rVV10": {"on_each_member's_sign": {"agree": 1, "disagree": 1}, "on_each_pair's_order": {"agree": 1, "disagree": 0}, "mean_difference": 0.445, "mean_absolute_difference_as_percent_of_the_mean_size": 222.5, "mean_absolute_difference_in_changes_between_members_as_percent_of_their_mean_size": 27.5}}}, {"quantity": "the adsorption energy, in eV", "methods_and_checks": ["Plane-wave PAW DFT on slabs in VASP 6.6.1, with no zero-point terms. A learned potential proposed the structures, r²SCAN+rVV10 converged them, and any other method is a single point on those. This sort of step missed our check against measurements. Against 4 measured apparent activation energies, of silanes with silica's OH and of water with Al–CH₃, with zero-point terms added, r²SCAN+rVV10 was off by 0.27 eV on average (31% of their mean size), and too low in 2. On the same structures the error was 0.26 eV (30%) in HSE06-D3(BJ), 0.28 eV (33%) in rev-vdW-DF2, 0.48 eV (56%) in RPBE. Of 5 differences over 0.3 eV between those cases, r²SCAN+rVV10 had the right sign in 3, and was off by 0.45 eV (55%) on average. One reference was measured in supercritical CO₂, and one is our slope through two measured rates. No barrier of a metal precursor, or on a nitride, was checked. As a rough test of energies, one molecule's ligand exchanges in r²SCAN+rVV10 released this share of a whole cycle's measured heat, which includes the film's condensation: 72% for Al₂O₃. These checks, and any counts of repeated searches, are from calculations in our DFT code, another code. On our DFT code's structures for 81 cases, VASP's barriers and energies differed from that code's by a mean 0.016 eV in r²SCAN+rVV10 (1.4% of their mean size), by 0.009 eV or less in HSE06-D3(BJ) and RPBE (under 1%), and by 0.031 eV in rev-vdW-DF2 (3%). In the 38 quickest of 64 cases that were repeated whole, r²SCAN+rVV10's values differed by a median 0.013 eV (1%). But three of those searches ended with another path or site, and had values up to fourfold, or 1.5 eV, apart. RPBE has no dispersion term, so can put a state that dispersion binds, as it does a large adsorbed molecule, far too high. The methods' agreement is therefore also counted without it."], "members": [{"member": "Al", "note": "Its own record lists a doubt.", "r²SCAN+rVV10": -0.44, "HSE06-D3(BJ)": -0.44, "rev-vdW-DF2": -0.42, "RPBE": -0.17}, {"member": "B", "note": "Its own record lists a doubt.", "r²SCAN+rVV10": -0.46, "HSE06-D3(BJ)": -0.45, "rev-vdW-DF2": -0.4, "RPBE": -0.03}], "agreement": {"margin": 0.03, "all methods but RPBE": {"on_each_member's_sign": {"agree": 2, "disagree": 0}, "on_each_pair's_order": {"agree": 0, "disagree": 0, "too_close_to_tell": 1}}, "all methods": {"on_each_member's_sign": {"agree": 1, "disagree": 0, "too_close_to_tell": 1}, "on_each_pair's_order": {"agree": 0, "disagree": 0, "too_close_to_tell": 1}}, "HSE06-D3(BJ) against r²SCAN+rVV10": {"on_each_member's_sign": {"agree": 2, "disagree": 0}, "on_each_pair's_order": {"agree": 0, "disagree": 0, "too_close_to_tell": 1}, "mean_difference": 0.005, "mean_absolute_difference_as_percent_of_the_mean_size": 1.1, "mean_absolute_difference_in_changes_between_members_as_percent_of_their_mean_size": null}, "rev-vdW-DF2 against r²SCAN+rVV10": {"on_each_member's_sign": {"agree": 2, "disagree": 0}, "on_each_pair's_order": {"agree": 0, "disagree": 0, "too_close_to_tell": 1}, "mean_difference": 0.04, "mean_absolute_difference_as_percent_of_the_mean_size": 8.9, "mean_absolute_difference_in_changes_between_members_as_percent_of_their_mean_size": null}, "RPBE against r²SCAN+rVV10": {"on_each_member's_sign": {"agree": 1, "disagree": 0, "too_close_to_tell": 1}, "on_each_pair's_order": {"agree": 0, "disagree": 0, "too_close_to_tell": 1}, "mean_difference": 0.35, "mean_absolute_difference_as_percent_of_the_mean_size": 77.8, "mean_absolute_difference_in_changes_between_members_as_percent_of_their_mean_size": null}}}, {"quantity": "the reaction energy, in eV", "methods_and_checks": ["Plane-wave PAW DFT on slabs in VASP 6.6.1, with no zero-point terms. A learned potential proposed the structures, r²SCAN+rVV10 converged them, and any other method is a single point on those. This sort of step missed our check against measurements. Against 4 measured apparent activation energies, of silanes with silica's OH and of water with Al–CH₃, with zero-point terms added, r²SCAN+rVV10 was off by 0.27 eV on average (31% of their mean size), and too low in 2. On the same structures the error was 0.26 eV (30%) in HSE06-D3(BJ), 0.28 eV (33%) in rev-vdW-DF2, 0.48 eV (56%) in RPBE. Of 5 differences over 0.3 eV between those cases, r²SCAN+rVV10 had the right sign in 3, and was off by 0.45 eV (55%) on average. One reference was measured in supercritical CO₂, and one is our slope through two measured rates. No barrier of a metal precursor, or on a nitride, was checked. As a rough test of energies, one molecule's ligand exchanges in r²SCAN+rVV10 released this share of a whole cycle's measured heat, which includes the film's condensation: 72% for Al₂O₃. These checks, and any counts of repeated searches, are from calculations in our DFT code, another code. On our DFT code's structures for 81 cases, VASP's barriers and energies differed from that code's by a mean 0.016 eV in r²SCAN+rVV10 (1.4% of their mean size), by 0.009 eV or less in HSE06-D3(BJ) and RPBE (under 1%), and by 0.031 eV in rev-vdW-DF2 (3%). In the 38 quickest of 64 cases that were repeated whole, r²SCAN+rVV10's values differed by a median 0.013 eV (1%). But three of those searches ended with another path or site, and had values up to fourfold, or 1.5 eV, apart. RPBE has no dispersion term, so can put a state that dispersion binds, as it does a large adsorbed molecule, far too high. The methods' agreement is therefore also counted without it."], "members": [{"member": "Al", "note": "Its own record lists a doubt.", "r²SCAN+rVV10": 1.27, "HSE06-D3(BJ)": 1.32, "rev-vdW-DF2": 1.22, "RPBE": 1.24}, {"member": "B", "note": "Its own record lists a doubt.", "r²SCAN+rVV10": 0.29, "HSE06-D3(BJ)": 0.3, "rev-vdW-DF2": 0.27, "RPBE": 0.33}], "agreement": {"margin": 0.03, "all methods but RPBE": {"on_each_member's_sign": {"agree": 2, "disagree": 0}, "on_each_pair's_order": {"agree": 1, "disagree": 0}}, "all methods": {"on_each_member's_sign": {"agree": 2, "disagree": 0}, "on_each_pair's_order": {"agree": 1, "disagree": 0}}, "HSE06-D3(BJ) against r²SCAN+rVV10": {"on_each_member's_sign": {"agree": 2, "disagree": 0}, "on_each_pair's_order": {"agree": 1, "disagree": 0}, "mean_difference": 0.03, "mean_absolute_difference_as_percent_of_the_mean_size": 3.8, "mean_absolute_difference_in_changes_between_members_as_percent_of_their_mean_size": 4.1}, "rev-vdW-DF2 against r²SCAN+rVV10": {"on_each_member's_sign": {"agree": 2, "disagree": 0}, "on_each_pair's_order": {"agree": 1, "disagree": 0}, "mean_difference": -0.035, "mean_absolute_difference_as_percent_of_the_mean_size": 4.5, "mean_absolute_difference_in_changes_between_members_as_percent_of_their_mean_size": 3.1}, "RPBE against r²SCAN+rVV10": {"on_each_member's_sign": {"agree": 2, "disagree": 0}, "on_each_pair's_order": {"agree": 1, "disagree": 0}, "mean_difference": 0.005, "mean_absolute_difference_as_percent_of_the_mean_size": 4.5, "mean_absolute_difference_in_changes_between_members_as_percent_of_their_mean_size": 7.1}}}]}